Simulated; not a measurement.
{"formula": "SrPF", "space_group": "Cmcm", "property": "electric field gradients and quadrupole couplings", "method": {"name": "r²SCAN", "program": "dft", "known_error": "In our tests on 74 crystals, 83 quadrupole couplings of various elements lay typically 10% from the measured ones, and within 25% four times in five, though small ones can be far off."}, "notes": ["The gradients are for atoms at rest. Vzz is the tensor's principal value of largest size. A coupling is the size of eQVzz/h, for the isotope's tabulated quadrupole moment Q (Stone, IAEA, INDC(NDS)-0833, 2021)."], "caution": "Some of these results are doubtful; see the notes after them.", "values": {"sites": {"Sr": {"Vzz_1e21_V_per_m2": 0.67, "asymmetry": 0.03, "Vzz_axis": "along b", "isotope": "87Sr", "quadrupole_coupling_size_MHz": 4.97, "highest_NQR_line_MHz": 0.828}, "P": {"Vzz_1e21_V_per_m2": 10.6, "asymmetry": 0.07}, "F": {"Vzz_1e21_V_per_m2": 0.87, "asymmetry": 0.11}}}, "structure": {"cell": {"a": 4.173, "b": 13.932, "c": 3.961}, "sites": [["Sr", "4c", 0, 0.1488, 0.25], ["P", "4c", 0, 0.4606, 0.25], ["F", "4c", 0, 0.7445, 0.25]], "relaxed_in": "r²SCAN", "starting_structure": "a calculated one from the Alexandria database"}, "ground_state": {"method": "r²SCAN", "program": "dft", "energy_above_hull_meV_per_atom": 26, "magnetic_order": "none"}, "notes_on_the_results": {"notes": ["At P and F, a coarser mesh of k-points may change the gradient by up to a quarter, or by 0.04 × 10²¹ V/m² where it is small."]}, "run_times": {"this_property": ["r²SCAN single point with electric field gradients (6 atoms, 3,528 k-points): 9 s on 16 vCPUs (AMD EPYC).", "r²SCAN single point with electric field gradients (6 atoms, 1,650 k-points): 24 s on 4 vCPUs (AMD EPYC).", "Together these used 4.0 vCPU-minutes."]}}